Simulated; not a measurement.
{"formula": "GaAs", "space_group": "P6_3mc", "property": "infrared spectrum", "method": {"name": "r²SCAN, from the harmonic vibrations at Γ and the Born charges", "program": "dft", "known_error": "In our tests of r²SCAN on 200 measured infrared and Raman lines of 41 crystals, half of the frequencies were within 1.6% and nine in ten within 7%, soft ones worst, but no intensity was compared with a measurement."}, "notes": ["By symmetry, the optical modes are 2E2, seen in Raman spectra alone; A1 + E1, seen in both Raman and infrared spectra; and 2B1, seen in neither.", "The lines are at their harmonic, transverse frequencies. Stability away from Γ wasn't calculated. Intensities are areas, averaged over directions and for a mole of the formula as it's written. A relative one has the largest as 100, and is null where symmetry forbids the line. Brackets give the direction of the field that is absorbed. Only the main shares of the kinetic energy are given. A line with no motion named may still stretch bonds."], "structure": {"cell": {"a": 3.994, "c": 6.587}, "sites": [["Ga", "2b", "1/3", "2/3", 0], ["As", "2b", "1/3", "2/3", 0.3739]], "relaxed_in": "r²SCAN", "starting_structure": "a calculated one from the Open Quantum Materials Database"}, "values": {"infrared_active_lines": 2, "strongest_line_cm-1": 266, "its_intensity_km_per_mol": 221, "total_intensity_km_per_mol": 353, "highest_polar_longitudinal_frequency_cm-1": 287, "lines": [{"frequency_cm-1": 61, "symmetry": "E2", "relative_intensity": null, "raman_active": true, "kinetic_energy": "Ga 51%, As 49%"}, {"frequency_cm-1": 210, "symmetry": "B1", "relative_intensity": null, "raman_active": false, "kinetic_energy": "Ga 54%, As 46%"}, {"frequency_cm-1": 236, "symmetry": "B1", "relative_intensity": null, "raman_active": false, "kinetic_energy": "As 54%, Ga 46%"}, {"frequency_cm-1": 253, "symmetry": "E2", "relative_intensity": null, "raman_active": true, "kinetic_energy": "As 51%, Ga 49%", "motion": "stretches Ga–As"}, {"frequency_cm-1": 264, "symmetry": "A1 (∥ c)", "relative_intensity": 59, "raman_active": true, "kinetic_energy": "Ga 52%, As 48%", "motion": "stretches Ga–As"}, {"frequency_cm-1": 266, "symmetry": "E1 (⊥ c)", "relative_intensity": 100, "raman_active": true, "kinetic_energy": "Ga 52%, As 48%", "motion": "stretches Ga–As"}]}, "measured": ["Measured on GaAs (F-43m): zone-centre LO phonon 292.1 cm⁻¹ (intrinsic, infrared reflectance fit).", "Measured on GaAs (F-43m): zone-centre LO phonon 285 cm⁻¹ (298 K, neutron scattering).", "Measured on GaAs (F-43m): zone-centre LO phonon 291 cm⁻¹ ((100) substrate, Raman)."], "ground_state": {"method": "r²SCAN", "program": "dft", "energy_above_hull_meV_per_atom": 11, "magnetic_order": "none"}, "notes_on_the_results": {"notes": ["The Born charges, as means over directions and each element's atoms, are 2.09 for Ga and −2.09 for As.", "The remaining notes are on the crystal's structure and ground state.", "The crystal lies 11 meV per atom above another structure of this formula, a measured one (COD 9008845) in space group F-43m.", "At its size, the gap in r²SCAN is typically 20 to 40% too narrow, by our tests, and can be under half the real one."]}, "run_times": {"this_property": ["r²SCAN DFPT Γ-point phonons, permittivity and Born charges with their ground state (4 atoms, 320 k-points, 3,240-point k-mesh for the field's response in a reduced basis): 5.6 min on 4 vCPUs (AMD EPYC)."]}}